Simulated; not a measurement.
{"formula": "Sr4Zn3Si", "space_group": "Pmm2", "property": "orbital make-up of the electronic states", "method": {"name": "r²SCAN, with Löwdin's projections of the states", "program": "our DFT code", "known_error": "In our tests on 61 crystals, our DFT code and VASP agreed within 0.05 eV on a centre and 1 point on a share nine times in ten, but another choice of orbitals often changes a share by 10 to 60% of itself, and typically moves a centre by 0.1 eV, or by 0.3 for an early metal's d and 0.7 for a metal's p."}, "notes": ["Our DFT code projects the states on free atoms' orbitals, made orthogonal by Löwdin's method, and our own script averages over energy, so counts and shares are approximate.", "A shell's centre is the mean energy of the middle 80% of its filled states, over all its element's atoms, and its marks are the means around their 10% and 90% points. Its count includes its share of the bonds, so a formally empty shell has one too.", "In our tests against measurement (in arXiv:1505.05245 and arXiv:2007.11150), r²SCAN put the d states of Zn and Cd 1.6 to 3.2 eV too high.", "Energies are from the Fermi level, and states are counted down to −17 eV. A shell may have gaps between its marks, so its centre is a mean and needn't be a level. Weight in a distant band can pull a mark far out, and the centre too.", "Densities of states are of both spins, and are converged to about 5%, except beside narrow peaks and in dips. Those at the Fermi level are averaged over about 0.1 eV, so beside a steep edge they take in its tail.", "The rest of the states lies in shells that aren't named, such as most elements' outer s, or in no orbital, as between the atoms. Most metals' empty p shells aren't projected on, so their neighbours' counts and shares take in part of that weight.", "The empty d shell of Sr is projected on for the shares, and not for the counts.", "The d shell of Sr is wide enough to take in part of the neighbours' states, so its weight at the Fermi level can be too high."], "structure": {"cell": {"a": 4.406, "b": 4.677, "c": 11.894}, "sites": [["Sr", "1a", 0, 0, 0], ["Sr", "1b", 0, 0.5, 0.4958], ["Sr", "1c", 0.5, 0, 0.2712], ["Sr", "1d", 0.5, 0.5, 0.7915], ["Zn", "1a", 0, 0, 0.6975], ["Zn", "1b", 0, 0.5, 0.1884], ["Zn", "1c", 0.5, 0, 0.5913], ["Si", "1d", 0.5, 0.5, 0.0732]], "relaxed_in": "r²SCAN", "starting_structure": "a calculated one from the Alexandria database"}, "values": {"filled_shells": {"Zn 3d": {"electrons_per_atom": 10.0, "centre_eV": -7.3, "lower_mark_eV": -7.7, "upper_mark_eV": -7.0}, "Si 3p": {"electrons_per_atom": 4.3, "centre_eV": -1.56, "lower_mark_eV": -3.8, "upper_mark_eV": -0.4}}, "states_at_the_fermi_level_per_eV_per_atom": 0.64, "mean_states_per_eV_per_atom_in_ranges_from_the_fermi_level": {"−1.5 to 0 eV": 0.59, "−0.3 to 0 eV": 0.67, "0 to 0.3 eV": 0.7, "0 to 1.5 eV": 0.73}, "shares_at_the_fermi_level_percent": {"Sr 4d": 52, "Si 3p": 9, "the rest": 39}, "states_at_the_fermi_level_per_eV_per_atom_of_its_element": {"Sr 4d": 0.67, "Zn 3d": 0.006, "Si 3p": 0.45}}, "ground_state": {"method": "r²SCAN", "program": "our DFT code", "energy_above_hull_meV_per_atom": 35, "magnetic_order": "none"}, "notes_on_the_results": {"notes": ["Within 1.5 eV of the Fermi level the density of states, per eV and atom and averaged over about 0.1 eV, is highest (0.90) at +0.40 eV. Within 1.5 eV of the Fermi level it is lowest (0.41) at the lower end of that range."]}, "run_times": {"this_property": ["Our DFT code, r²SCAN single point with density of states, 2 runs (8 atoms, 192 k-points, 1,260-point k-mesh for the density of states): 35 to 51 s each on 16 vCPUs (AMD EPYC).", "Of these, the runs added for the analysis of the shells (methods run: r²SCAN) used 14 vCPU-minutes.", "Of these, the runs added for the analysis of the Fermi level (methods run: r²SCAN) used 9.3 vCPU-minutes.", "A calculation may also rest on runs that weren't added for it."]}}